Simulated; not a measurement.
{"series": "Mo adatoms on Ru(0001), with a pseudomorphic cap beneath them", "what_changes": "the cap", "about": "These values are gathered from the members' own records, and the series may have further members that aren't given here. A pair of members is compared in the methods that have both. The methods disagree on it if two put it in opposite orders, each by more than any stated margin, and it's otherwise too close to tell if one is within that margin. Signs are counted likewise. A percentage is null where the mean size is within the margin. Agreement between methods doesn't show that they're right.", "quantities": [{"quantity": "barrier for hopping, in the easiest direction, in eV", "methods_and_checks": [{"for": ["none"], "about": "Plane-wave PAW in the DFT code. Sites and paths were searched on a learned potential that was corrected to each member's first method, and were converged in every semilocal one, while any hybrid's values are single points. A barrier for hopping is the highest saddle on the lowest route that was found from the adatom's lowest site to a copy of it, less that site's energy. On flat faces, mostly of metals, r²SCAN+rVV10's barriers have a median error of 26% against 87 measurements, which misses our mark of 20%."}, {"for": ["1 Al layer", "2 Cu layers", "1 Mo layer", "1 Rh layer", "2 Rh layers", "1 Pd layer", "2 Pd layers", "1 Ag layer", "2 Ag layers", "1 W layer", "2 W layers", "1 Re layer", "2 Re layers", "1 Ir layer", "2 Ir layers", "1 Pt layer", "2 Pt layers", "1 Au layer", "2 Au layers"], "about": "Plane-wave PAW in the DFT code. Sites and paths were searched on a learned potential that was corrected to each member's first method, and were converged in every semilocal one, while any hybrid's values are single points. A barrier for hopping is the highest saddle on the lowest route that was found from the adatom's lowest site to a copy of it, less that site's energy. On flat faces, mostly of metals, r²SCAN+rVV10's barriers have a median error of 26% against 87 measurements, which misses our mark of 20%. No strained, capped, alloyed or partly covered metal was among them."}], "members": [{"member": "none", "r²SCAN+rVV10": 0.6, "PBEsol": 0.594, "RPBE": 0.557}, {"member": "1 Al layer", "note": "Its own record lists a doubt.", "r²SCAN+rVV10": 0.214, "PBEsol": 0.197, "RPBE": 0.183}, {"member": "2 Cu layers", "note": "Its own record lists a doubt, and the adatom is only metastable on the surface. A rearranged structure has an adsorption energy of -3.30 eV in r²SCAN+rVV10.", "r²SCAN+rVV10": 0.013, "PBEsol": 0.258, "RPBE": 0.006}, {"member": "1 Mo layer", "r²SCAN+rVV10": 0.306, "PBEsol": 0.338, "RPBE": 0.315}, {"member": "1 Rh layer", "r²SCAN+rVV10": 0.536, "PBEsol": 0.532, "RPBE": 0.5}, {"member": "2 Rh layers", "note": "Its own record lists a doubt.", "PBEsol": 0.54, "r²SCAN+rVV10": 0.505, "RPBE": 0.495}, {"member": "1 Pd layer", "note": "Its own record lists a doubt.", "r²SCAN+rVV10": 0.06, "PBEsol": 0.13, "RPBE": 0.073}, {"member": "2 Pd layers", "note": "Its own record lists a doubt.", "r²SCAN+rVV10": 0.106, "PBEsol": 0.059, "RPBE": 0.065}, {"member": "1 Ag layer", "r²SCAN+rVV10": 0.02, "PBEsol": 0.026, "RPBE": 0.01}, {"member": "2 Ag layers", "note": "Its own record lists a doubt, and the adatom is only metastable on the surface. A rearranged structure has an adsorption energy of -2.23 eV in r²SCAN+rVV10. In RPBE its slab has a lower, reconstructed top layer, from which any adsorption energy counts.", "r²SCAN+rVV10": 0.015, "PBEsol": 0.035}, {"member": "1 W layer", "r²SCAN+rVV10": 0.256, "PBEsol": 0.289, "RPBE": 0.256}, {"member": "2 W layers", "note": "Its own record lists a doubt.", "PBEsol": 0.184}, {"member": "1 Re layer", "r²SCAN+rVV10": 0.482, "PBEsol": 0.505, "RPBE": 0.466}, {"member": "2 Re layers", "r²SCAN+rVV10": 0.355, "PBEsol": 0.373, "RPBE": 0.344}, {"member": "1 Ir layer", "r²SCAN+rVV10": 0.612, "PBEsol": 0.615, "RPBE": 0.591}, {"member": "2 Ir layers", "note": "Its own record lists a doubt.", "r²SCAN+rVV10": 0.63, "PBEsol": 0.633, "RPBE": 0.605}, {"member": "1 Pt layer", "r²SCAN+rVV10": 0.125, "PBEsol": 0.18, "RPBE": 0.14}, {"member": "2 Pt layers", "note": "Its own record lists a doubt, and the adatom is only metastable on the surface.", "r²SCAN+rVV10": 0.159, "PBEsol": 0.164, "RPBE": 0.135}, {"member": "1 Au layer", "r²SCAN+rVV10": 0.034, "PBEsol": 0.039, "RPBE": 0.116}, {"member": "2 Au layers", "r²SCAN+rVV10": 0.284, "PBEsol": 0.382, "RPBE": 0.759}], "agreement": {"margin": 0.02, "all methods": {"on_each_member's_sign": {"agree": 16, "disagree": 0, "too_close_to_tell": 3}, "on_each_pair's_order": {"agree": 142, "disagree": 17, "too_close_to_tell": 12}}, "r²SCAN+rVV10 against PBEsol": {"on_each_member's_sign": {"agree": 16, "disagree": 0, "too_close_to_tell": 3}, "on_each_pair's_order": {"agree": 150, "disagree": 8, "too_close_to_tell": 13}, "mean_difference": -0.0304, "mean_absolute_difference_as_percent_of_the_mean_size": 12.3, "mean_absolute_difference_in_changes_between_members_as_percent_of_their_mean_size": 22.8}, "RPBE against PBEsol": {"on_each_member's_sign": {"agree": 16, "disagree": 0, "too_close_to_tell": 2}, "on_each_pair's_order": {"agree": 130, "disagree": 13, "too_close_to_tell": 10}, "mean_difference": -0.0132, "mean_absolute_difference_as_percent_of_the_mean_size": 19.8, "mean_absolute_difference_in_changes_between_members_as_percent_of_their_mean_size": 37.5}}}, {"quantity": "adsorption energy, in eV", "methods_and_checks": ["Plane-wave PAW in the DFT code. Sites and paths were searched on a learned potential that was corrected to each member's first method, and were converged in every semilocal one, while any hybrid's values are single points. An adsorption energy is from the clean slab and the free atom, and is negative where the atom binds. Against 26 measured adsorption energies of metal atoms, nearly all on metals, r²SCAN+rVV10's median error is 26% (0.53 eV; always guessing the measured median gives 15%), and it binds too strongly in 21. That misses our mark of 10%."], "members": [{"member": "none", "r²SCAN+rVV10": -5.057, "PBEsol": -6.111, "RPBE": -4.798}, {"member": "1 Al layer", "note": "Its own record lists a doubt.", "r²SCAN+rVV10": -2.868, "PBEsol": -3.625, "RPBE": -2.795}, {"member": "1 Co layer", "note": "Its own record lists a doubt, and the adatom is only metastable on the surface. A rearranged structure has an adsorption energy of -6.32 eV in PBEsol.", "PBEsol": -6.004, "r²SCAN+rVV10": -4.352, "RPBE": -4.182}, {"member": "1 Cu layer", "note": "Its own record lists a doubt, and the adatom is only metastable on the surface. A rearranged structure has an adsorption energy of -4.76 eV in r²SCAN+rVV10.", "r²SCAN+rVV10": -3.163, "PBEsol": -4.22, "RPBE": -2.572}, {"member": "2 Cu layers", "note": "Its own record lists a doubt, and the adatom is only metastable on the surface. A rearranged structure has an adsorption energy of -3.30 eV in r²SCAN+rVV10.", "r²SCAN+rVV10": -2.438, "PBEsol": -3.084, "RPBE": -1.937}, {"member": "1 Mo layer", "r²SCAN+rVV10": -5.017, "PBEsol": -6.025, "RPBE": -4.789}, {"member": "2 Mo layers", "note": "Its own record lists a doubt.", "r²SCAN+rVV10": -4.558, "PBEsol": -5.615, "RPBE": -4.43}, {"member": "1 Rh layer", "r²SCAN+rVV10": -4.32, "PBEsol": -5.494, "RPBE": -4.117}, {"member": "2 Rh layers", "note": "Its own record lists a doubt.", "PBEsol": -6.161, "r²SCAN+rVV10": -4.971, "RPBE": -4.773}, {"member": "1 Pd layer", "note": "Its own record lists a doubt.", "r²SCAN+rVV10": -2.853, "PBEsol": -3.44, "RPBE": -2.348}, {"member": "2 Pd layers", "note": "Its own record lists a doubt.", "r²SCAN+rVV10": -3.346, "PBEsol": -4.028, "RPBE": -2.853}, {"member": "1 Ag layer", "r²SCAN+rVV10": -2.063, "PBEsol": -2.305, "RPBE": -1.531}, {"member": "2 Ag layers", "note": "Its own record lists a doubt, and the adatom is only metastable on the surface. A rearranged structure has an adsorption energy of -2.23 eV in r²SCAN+rVV10. In RPBE its slab has a lower, reconstructed top layer, from which any adsorption energy counts.", "r²SCAN+rVV10": -2.034, "PBEsol": -2.288, "RPBE": -2.093}, {"member": "1 W layer", "r²SCAN+rVV10": -5.324, "PBEsol": -6.3, "RPBE": -5.081}, {"member": "1 Re layer", "r²SCAN+rVV10": -5.156, "PBEsol": -6.195, "RPBE": -4.968}, {"member": "2 Re layers", "r²SCAN+rVV10": -4.589, "PBEsol": -5.657, "RPBE": -4.423}, {"member": "1 Ir layer", "r²SCAN+rVV10": -4.751, "PBEsol": -5.817, "RPBE": -4.583}, {"member": "2 Ir layers", "note": "Its own record lists a doubt.", "r²SCAN+rVV10": -5.348, "PBEsol": -6.26, "RPBE": -5.072}, {"member": "1 Pt layer", "r²SCAN+rVV10": -3.357, "PBEsol": -3.835, "RPBE": -2.826}, {"member": "2 Pt layers", "note": "Its own record lists a doubt, and the adatom is only metastable on the surface.", "r²SCAN+rVV10": -4.128, "PBEsol": -4.937, "RPBE": -3.742}, {"member": "1 Au layer", "r²SCAN+rVV10": -2.236, "PBEsol": -2.49, "RPBE": -1.778}, {"member": "2 Au layers", "r²SCAN+rVV10": -2.681, "PBEsol": -3.087, "RPBE": -2.845}], "agreement": {"margin": 0.02, "all methods": {"on_each_member's_sign": {"agree": 22, "disagree": 0}, "on_each_pair's_order": {"agree": 209, "disagree": 15, "too_close_to_tell": 7}}, "PBEsol against r²SCAN+rVV10": {"on_each_member's_sign": {"agree": 22, "disagree": 0}, "on_each_pair's_order": {"agree": 219, "disagree": 8, "too_close_to_tell": 4}, "mean_difference": -0.835, "mean_absolute_difference_as_percent_of_the_mean_size": 21.7, "mean_absolute_difference_in_changes_between_members_as_percent_of_their_mean_size": 30.3}, "RPBE against r²SCAN+rVV10": {"on_each_member's_sign": {"agree": 22, "disagree": 0}, "on_each_pair's_order": {"agree": 216, "disagree": 7, "too_close_to_tell": 8}, "mean_difference": 0.276, "mean_absolute_difference_as_percent_of_the_mean_size": 7.7, "mean_absolute_difference_in_changes_between_members_as_percent_of_their_mean_size": 17.1}}}, {"quantity": "barrier for exchange with a surface atom, in eV", "methods_and_checks": ["Plane-wave PAW in the DFT code. Sites and paths were searched on a learned potential that was corrected to each member's first method, and were converged in every semilocal one, while any hybrid's values are single points. In an exchange the adatom takes a surface atom's place, and that atom becomes the adatom. On flat faces, mostly of metals, r²SCAN+rVV10's barriers have a median error of 26% against 87 measurements, which misses our mark of 20%. No strained, capped, alloyed or partly covered metal was among them."], "members": [{"member": "2 Cu layers", "note": "Its own record lists a doubt, and the adatom is only metastable on the surface. A rearranged structure has an adsorption energy of -3.30 eV in r²SCAN+rVV10.", "r²SCAN+rVV10": 0.448, "PBEsol": 0.246}, {"member": "2 Ag layers", "note": "Its own record lists a doubt, and the adatom is only metastable on the surface. A rearranged structure has an adsorption energy of -2.23 eV in r²SCAN+rVV10. In RPBE its slab has a lower, reconstructed top layer, from which any adsorption energy counts.", "RPBE": 0.161}, {"member": "1 Au layer", "RPBE": 0.378}]}]}